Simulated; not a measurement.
{"formula": "TiSn7O16", "space_group": "Immm", "property": "point defect", "of": {"defect": "Al on Sn's site", "site": ["Sn", "4i", 0, 0, 0.2474]}, "method": {"name": "HSE06 supercell at one k-point, with the atoms held where r²SCAN left them after a search in PBEsol, and corrected for its size", "program": "VASP 6.6.1, with our DFT code for the band gap and the permittivities, and pydefect 0.10.1 for the correction", "known_error": "Only two deep acceptors' levels were checked, which were 0.06 and 0.13 eV deeper than measured; it binds localised holes less deeply than our study in r²SCAN, by up to 2 eV in the widest gaps."}, "notes": ["VASP then ran HSE06 on three of the defect's structures and on the perfect cell, with the atoms held. Those are the states that were stable in r²SCAN or might become so, and the hybrid hasn't tested any other charge. The valence-band top is the perfect cell's highest level, moved by r²SCAN's step from its k-point to the true top, and the gap of 3.4 eV is HSE06's by our DFT code. These values leave out spin–orbit coupling, which hardly changes the ground state's gap.", "This Al has no valence electron left to give once the defect's charge is −1, so at +1 the further holes are on the host's atoms, some of which may have formed a new bond. Only the nearest neighbours are listed, so longer bonds may be left out.", "The remaining notes are on the crystal's structure and ground state.", "The gap in r²SCAN is typically 20 to 30% too narrow, by our tests."], "caution": "Some of these results are doubtful; see the notes after them.", "structure": {"cell": {"a": 6.7, "b": 6.708, "c": 12.692}, "sites": [["Ti", "2a", 0, 0, 0], ["Sn", "2c", 0.5, 0.5, 0], ["Sn", "4i", 0, 0, 0.2474], ["Sn", "4j", 0.5, 0, 0.1236], ["Sn", "4j", 0.5, 0, 0.3757], ["O", "4e", 0.2988, 0, 0], ["O", "4f", 0.1955, 0.5, 0], ["O", "8l", 0, 0.1904, 0.1189], ["O", "8l", 0, 0.1944, 0.374], ["O", "8m", 0.3058, 0, 0.2499]], "relaxed_in": "r²SCAN", "starting_structure": "an ordered model of a disordered alloy, made by putting other elements into a structure from the Materials Project or the Crystallography Open Database and relaxing it with the learned potential PET-OMat"}, "values": {"host_band_gap_eV": 3.39, "stable_charges": [1, 0, -1], "transition_levels": [{"charges": "+1/0", "above_valence_band_eV": 0.5, "below_conduction_band_eV": 2.89}, {"charges": "0/-1", "above_valence_band_eV": 0.52, "below_conduction_band_eV": 2.87}]}, "ground_state": {"method": "r²SCAN", "program": "our DFT code", "energy_above_hull_meV_per_atom": 15, "magnetic_order": "none"}, "notes_on_the_results": {"notes": ["Charges from +1 to −1 were calculated, in a supercell of 96 atoms whose images lie 9.5 Å apart. There, at one mean-value k-point, away from Γ, VASP relaxed ten defect structures with PBEsol, and then, with r²SCAN, the best at each charge that the defect held. A relaxation stops, often at its first step in the second functional, once it is predicted to gain under 4 meV more in the first or 8 meV in the second, and that gain is counted. One that runs out of steps may have up to 50 meV left. The size correction (after Kumagai and Oba) uses a static permittivity of 13.3 to 18.1 by axis. Of three sites it is on the one that is lowest at a charge of −1, by 0.02 and 0.02 eV in PBEsol. Its other charges were started only there, and on another site its levels may differ. Of the four sites that Sn has, only three were calculated.", "As the Fermi level rises through the gap, the defect's charge goes from +1 to 0, then −1. (+1/0) lies 0.50 eV above the valence-band top and 2.89 eV below the conduction-band bottom. (0/−1) lies 0.52 eV above the valence-band top and 2.87 eV below the conduction-band bottom.", "Counting from the valence-band top, the study from r²SCAN's energies, in the same gap, has (+1/0) unsettled at 0.04 eV; (0/−1) at 0.78 eV. That study's energy at a charge of 0 isn't plain r²SCAN's, whose self-interaction tends to spread a carrier. The trapped hole's energy is taken from its orbital, as calculated in the same structure without that carrier.", "At a charge of −1, it has 6 O at 1.95 to 1.98 Å, where Sn had 6 O at 2.06 Å. At a charge of 0, with one unpaired electron and 73% of the atoms' spin on one O, it has 6 O at 1.86 to 2.03 Å, where Sn had 6 O at 2.06 Å. At a charge of +1, it has 6 O at 1.81 to 2.04 Å, where Sn had 6 O at 2.06 Å, and lies 0.3 Å off the site, and one O atom has moved 0.9 Å off its site.", "At a charge of +1, HSE06 leaves a force of 1.0 eV/Å, net of any in the perfect cell, on an atom, so that state might gain up to some tenths of an eV by relaxing. With self-interaction taken out, the study in r²SCAN traps a hole 0.78 eV from the valence-band top, at a charge of 0. Methods can differ by half an eV or more on such a carrier, even on one structure.", "The charge 0 is stable by only 0.01 eV, which is within this method's error, so it may not be stable at all. In the study in r²SCAN, the last hole at a charge of +1 is bound hardly more deeply, if at all, than one that traps itself in the perfect crystal, which gains 0.30 eV with its self-interaction avoided. So it may belong or pass to the host, and that charge may not be stable. In such a compound of Ti, HSE06's gap may be too wide as well as too narrow, and the levels' depths err with it."]}, "run_times": {"this_property": ["Our DFT code, r²SCAN single point (24 atoms, 32 k-points): 19 s on 4 vCPUs (Intel Xeon).", "Our DFT code, HSE06 single point (24 atoms, 32 k-points): 62 s on 16 vCPUs (AMD EPYC).", "Our DFT code, r²SCAN single point with band energies (24 atoms, 75 k-points, bands at 4 k-points): 23 s on 4 vCPUs (Intel Xeon).", "Our DFT code, r²SCAN DFPT Γ-point phonons, permittivity and Born charges with their ground state (24 atoms, 72 k-points, further k-points of its own for the field's response): 95 s on 16 vCPUs (AMD EPYC).", "pydefect, finite-size charge corrections, 15 runs: 2 to 7 s each on 4 vCPUs, summing to 46 s.", "Its runs, timed or not, include those on the perfect crystal, and the semilocal search for the defect's structures."]}}